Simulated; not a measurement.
{"material": "amorphous B₄₄H₂₈Si₂₈ at 1.985 g/cm³", "family": "covalent amorphous films", "design": {"base": "B", "second": "Si", "second_percent": 28, "third": "H", "third_percent": 28, "fourth": null, "fourth_percent": 0, "packing": 92}, "nominal_atomic_percent": {"B": 44.0, "H": 28.0, "Si": 28.0}, "method": "Learned potentials (NEPs) cooled 6 melts of about 125 atoms (starting temperature 2100 to 2400 K) at 4.6 to 20 K/ps, at the design's density. Of several coolings of each, the amorphous one of lowest energy was annealed by the learned potential PET-MAD. The amorphous ones were 6 from NEP89. r²SCAN+rVV10 then relaxed each glass's atoms at 0 K. Springs hindered gas molecules from forming while it was hot, and where there is Si they also hinder any O from bonding to C or H. The density is an input. So fast a quench leaves far more dangling bonds than a real film has, and the composition may really crystallise or unmix. VASP then calculated the cells in r²SCAN+rVV10 at one k-point, without spin. A cell counts as relaxed if no force is over 0.15 eV/Å. A learned potential proposes how the ions follow a strain or a field, and directions in which it slides are pinned. That can leave one cell's modulus a fifth too high. The moduli are Voigt's averages, an upper bound. Neighbours are counted within 0.4 Å of the sum of their covalent radii but not across four-membered rings, and their means are over the atoms other than hydrogen. The mean bond length averages each kind of bond's median, and leaves out bonds to hydrogen. The formation energy is from the elements' crystals and molecules, whose runs had their own cutoff and k-meshes, with no correction. The electrons' responses are plain r²SCAN's. The spectrum is of independent electrons on a finer mesh, with the empty bands raised by HSE06's shift. The index is at 633 nm, from ε∞ in a finite field, with that spectrum's dispersion. A defect's absorption can pull a cell's index below √ε∞.", "check_against_measurements": {"summary": "Against measurements on deposited films, at their measured densities, this method's mean error, and its root-mean-square error in a change, were: Young's modulus 15% high and 31% (9 cases, and 4 with no value); index 31% high and 76% (10 cases, and 7 with no value); dielectric constant κ 4% low and 23% (13 cases, and 1 with no value). Over amorphous materials of all sorts, they were 1% high and 2% for 50 bond lengths, and 1% high and 13% for 53 coordination numbers. The index did no better than predicting no change. No formation energy or thermal conductivity was compared.", "properties": {"Young's modulus": {"bar": "missed, with an error in a change of 31%, against a bar of 22% and 143% for predicting no change", "least_change_taken_as_resolved": "37%"}, "dielectric constant κ": {"bar": "missed, with an error in a change of 23%, against a bar of 15% and 40% for predicting no change", "least_change_taken_as_resolved": "27%"}, "mean bond length": {"bar": "missed, with an error in a change of 2.7% among films, against a bar of 2% and 22% for predicting no change", "least_change_taken_as_resolved": "4%"}, "mean coordination number": {"bar": "missed, with an error in a change of 13% (15% among films), against a bar of 10% and 69% for predicting no change", "least_change_taken_as_resolved": "17%"}}, "failed": {"refractive index": "an error in a change of 76%, against a bar of 3.5% and 18% for predicting no change"}}, "density_g_per_cm3": {"mean": 1.985, "standard_error": 0.0, "cells": 6}, "youngs_modulus_gpa": {"mean": 102.12, "standard_error": 1.612, "cells": 6}, "refractive_index": {"mean": 3.28, "standard_error": 0.016, "cells": 2}, "mean_coordination": {"mean": 5.233, "standard_error": 0.024, "cells": 6}, "mean_bond_length_angstrom": {"mean": 1.945, "standard_error": 0.004, "cells": 6}, "formation_energy_ev_per_atom": {"mean": 0.114, "standard_error": 0.006, "cells": 6}, "pressure_gpa": {"mean": 2.186, "standard_error": 0.328, "cells": 6}, "reuss_lower_bound_on_youngs_modulus_gpa": 88.476, "neighbours": {"B": {"B": {"number": 4.885, "median_distance_angstrom": 1.774}, "H": {"number": 0.567, "median_distance_angstrom": 1.192}, "Si": {"number": 0.533, "median_distance_angstrom": 2.018}}, "H": {"B": {"number": 0.89, "median_distance_angstrom": 1.192}, "Si": {"number": 0.243, "median_distance_angstrom": 1.649}}, "Si": {"B": {"number": 0.838, "median_distance_angstrom": 2.018}, "H": {"number": 0.243, "median_distance_angstrom": 1.649}, "Si": {"number": 2.971, "median_distance_angstrom": 2.347}}}, "notes_on_the_results": {"remarks": ["Cell 1 gave no ions' response. The learned potential, which proposes the ions' moves, kept sliding into other minima.", "Cell 2 gave no response to a field. Its ε∞ was very uneven or far too large, as a level in the gap can make it, and is left out.", "Cell 3 gave no response to a field. Its ε∞ was very uneven or far too large, as a level in the gap can make it, and is left out.", "HSE06's highest filled and lowest empty levels at Γ, which may be a defect's, lie 1.06, 0.76, 0.59, 0.85 eV apart in the cells. It puts the six levels on each side of the gap 0.46 eV further apart, on average, than r²SCAN does.", "The cells' own indices are 3.264, 3.297.", "These cells' mean spectrum absorbs at the index's wavelength (α is about 100,000 cm⁻¹), so that figure is the real part."]}, "run_times": ["melt and quenches on learned NEPs in LAMMPS, and an anneal on PET-MAD-S 1.6, 6 runs (125 atoms): 3,812 to 6,957 s each on 4 vCPUs (AMD EPYC, Intel Xeon).", "r²SCAN+rVV10 relaxation in VASP, 6 runs (125 atoms): 470 to 969 s each on 16 vCPUs (AMD EPYC, Intel Xeon).", "r²SCAN response to a field in VASP, 4 runs (125 atoms): 702 to 1,292 s each on 16 vCPUs (AMD EPYC, Intel Xeon).", "r²SCAN+rVV10 force constants in VASP, with no result: 643 s on 16 vCPUs (AMD EPYC).", "r²SCAN+rVV10 elastic constants in VASP, 6 runs (125 atoms): 704 to 1,371 s each on 16 vCPUs (AMD EPYC, Intel Xeon).", "HSE06 levels in VASP, 4 runs (125 atoms): 54 to 74 s each on 16 vCPUs (AMD EPYC, Intel Xeon).", "r²SCAN optical spectrum in VASP, 4 runs (125 atoms): 214 to 409 s each on 16 vCPUs (AMD EPYC, Intel Xeon).", "r²SCAN+rVV10 force constants in VASP, 3 runs (125 atoms): 430 to 788 s each on 16 vCPUs (AMD EPYC, Intel Xeon)."]}